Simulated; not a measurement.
{"series": "adsorption of a growth species, as the reaction changes (crystal: Si; face: (111)-2×2 with adatoms; cover: none)", "what_changes": "the reaction", "about": "These values are gathered from the members' own records, and the series may have further members that aren't given here. A pair of members is compared in the methods that have both. The methods disagree on it if two put it in opposite orders, each by more than any stated margin, and it's otherwise too close to tell if one is within that margin. Signs are counted likewise. A percentage is null where the mean size is within the margin. Agreement between methods doesn't show that they're right.", "quantities": [{"quantity": "the adsorption energy, in eV", "methods_and_checks": ["Plane-wave PAW DFT on slabs in the DFT code, with no zero-point terms. A learned potential proposed the structures, r²SCAN+rVV10 converged them, and any other method is a single point on those. This sort of step hasn't been checked against measurements. Where 17 of our saddles' energies from the gas were set against experiments, mostly for small molecules on silicon and metals, r²SCAN+rVV10 was off by 0.38 eV on average (70% of their mean size), and too low in 16. On the same structures the error was 0.30 eV (55%) in rev-vdW-DF2, 0.28 eV (51%) in RPBE. RPBE has no dispersion term, so can put a state that dispersion binds, as it does a large adsorbed molecule, far too high. The methods' agreement is therefore also counted without it."], "members": [{"member": "As₂(g) → As₂*", "note": "Its own record lists a doubt. It opens a bond of the surface's as it binds.", "r²SCAN+rVV10": -3.29, "HSE06-D3(BJ)": -3.79, "rev-vdW-DF2": -2.98, "RPBE": -2.35}, {"member": "As₄(g) → As₄*", "note": "Its own record lists a doubt.", "r²SCAN+rVV10": -1.39, "HSE06-D3(BJ)": -1.87, "rev-vdW-DF2": -1.35, "RPBE": -0.42}, {"member": "GaCH₃(g) → GaCH₃*", "note": "Its own record lists a doubt.", "r²SCAN+rVV10": -2.38, "HSE06-D3(BJ)": -2.5, "rev-vdW-DF2": -1.99, "RPBE": -1.58}, {"member": "GaCl(g) → GaCl*", "note": "Its own record lists a doubt. It opens a bond of the surface's as it binds.", "r²SCAN+rVV10": -1.42, "HSE06-D3(BJ)": -1.57, "rev-vdW-DF2": -1.03, "RPBE": -0.65}, {"member": "InCH₃(g) → InCH₃*", "note": "Its own record lists a doubt.", "r²SCAN+rVV10": -2.03, "HSE06-D3(BJ)": -2.18, "rev-vdW-DF2": -1.68, "RPBE": -1.21}, {"member": "P₂(g) → P₂*", "note": "Its own record lists a doubt. It opens a bond of the surface's as it binds.", "r²SCAN+rVV10": -3.14, "HSE06-D3(BJ)": -3.57, "rev-vdW-DF2": -2.86, "RPBE": -2.28}, {"member": "Sb₂(g) → Sb₂*", "note": "Its own record lists a doubt. It opens a bond of the surface's as it binds.", "r²SCAN+rVV10": -3.89, "HSE06-D3(BJ)": -4.41, "rev-vdW-DF2": -3.58, "RPBE": -2.88}], "agreement": {"margin": 0.03, "all methods but RPBE": {"on_each_member's_sign": {"agree": 7, "disagree": 0}, "on_each_pair's_order": {"agree": 20, "disagree": 0, "too_close_to_tell": 1}}, "all methods": {"on_each_member's_sign": {"agree": 7, "disagree": 0}, "on_each_pair's_order": {"agree": 20, "disagree": 1}}, "HSE06-D3(BJ) against r²SCAN+rVV10": {"on_each_member's_sign": {"agree": 7, "disagree": 0}, "on_each_pair's_order": {"agree": 20, "disagree": 0, "too_close_to_tell": 1}, "mean_difference": -0.336, "mean_absolute_difference_as_percent_of_the_mean_size": 13.4, "mean_absolute_difference_in_changes_between_members_as_percent_of_their_mean_size": 18.1}, "rev-vdW-DF2 against r²SCAN+rVV10": {"on_each_member's_sign": {"agree": 7, "disagree": 0}, "on_each_pair's_order": {"agree": 20, "disagree": 0, "too_close_to_tell": 1}, "mean_difference": 0.296, "mean_absolute_difference_as_percent_of_the_mean_size": 11.8, "mean_absolute_difference_in_changes_between_members_as_percent_of_their_mean_size": 10.6}, "RPBE against r²SCAN+rVV10": {"on_each_member's_sign": {"agree": 7, "disagree": 0}, "on_each_pair's_order": {"agree": 20, "disagree": 0, "too_close_to_tell": 1}, "mean_difference": 0.881, "mean_absolute_difference_as_percent_of_the_mean_size": 35.2, "mean_absolute_difference_in_changes_between_members_as_percent_of_their_mean_size": 9.6}}}]}